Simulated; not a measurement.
{"formula": "MgSiP2", "space_group": "Pna2_1", "property": "infrared spectrum", "method": {"name": "r²SCAN, from the harmonic vibrations at Γ and the Born charges", "program": "dft", "known_error": "In our tests of r²SCAN on 200 measured infrared and Raman lines of 41 crystals, half of the frequencies were within 1.6% and nine in ten within 7%, soft ones worst, but no intensity was compared with a measurement."}, "notes": ["By symmetry, the optical modes are 12A2, seen in Raman spectra alone; and 11A1 + 11B1 + 11B2, seen in both Raman and infrared spectra.", "Only a few kinds of bond are examined in naming a mode's motion, so it may also stretch others.", "The lines are at their harmonic, transverse frequencies. Stability away from Γ wasn't calculated. Intensities are areas, averaged over directions and for a mole of the formula as it's written. A relative one has the largest as 100, and is null where symmetry forbids the line. Brackets give the direction of the field that is absorbed. Only the main shares of the kinetic energy are given.", "The remaining notes are on the crystal's structure and ground state.", "The gap in r²SCAN is typically 20 to 30% too narrow, by our tests."], "values": {"infrared_active_lines": 33, "strongest_line_cm-1": 493, "its_intensity_km_per_mol": 452, "total_intensity_km_per_mol": 1910, "highest_polar_longitudinal_frequency_cm-1": 532, "lines": [{"frequency_cm-1": 99, "symmetry": "A1 (∥ c)", "relative_intensity": 0, "raman_active": true, "kinetic_energy": "P 53%, Mg 38%"}, {"frequency_cm-1": 100, "symmetry": "A2", "relative_intensity": null, "raman_active": true, "kinetic_energy": "P 54%, Mg 29%, Si 16%"}, {"frequency_cm-1": 100, "symmetry": "B1 (∥ a)", "relative_intensity": 0, "raman_active": true, "kinetic_energy": "P 54%, Mg 31%"}, {"frequency_cm-1": 128, "symmetry": "A1 (∥ c)", "relative_intensity": 0, "raman_active": true, "kinetic_energy": "P 54%, Mg 36%"}, {"frequency_cm-1": 144, "symmetry": "A2", "relative_intensity": null, "raman_active": true, "kinetic_energy": "Mg 51%, P 44%"}, {"frequency_cm-1": 145, "symmetry": "B2 (∥ b)", "relative_intensity": 0, "raman_active": true, "kinetic_energy": "P 52%, Mg 42%"}, {"frequency_cm-1": 152, "symmetry": "B1 (∥ a)", "relative_intensity": 0, "raman_active": true, "kinetic_energy": "P 45%, Mg 40%, Si 15%"}, {"frequency_cm-1": 153, "symmetry": "A2", "relative_intensity": null, "raman_active": true, "kinetic_energy": "P 52%, Mg 28%, Si 20%"}, {"frequency_cm-1": 168, "symmetry": "A1 (∥ c)", "relative_intensity": 0, "raman_active": true, "kinetic_energy": "P 45%, Si 39%, Mg 16%"}, {"frequency_cm-1": 173, "symmetry": "B2 (∥ b)", "relative_intensity": 0, "raman_active": true, "kinetic_energy": "Mg 54%, P 34%"}, {"frequency_cm-1": 177, "symmetry": "A2", "relative_intensity": null, "raman_active": true, "kinetic_energy": "P 49%, Si 32%, Mg 19%"}, {"frequency_cm-1": 179, "symmetry": "B1 (∥ a)", "relative_intensity": 0, "raman_active": true, "kinetic_energy": "P 42%, Si 33%, Mg 25%"}, {"frequency_cm-1": 201, "symmetry": "A1 (∥ c)", "relative_intensity": 1, "raman_active": true, "kinetic_energy": "P 36%, Si 33%, Mg 31%"}, {"frequency_cm-1": 213, "symmetry": "B2 (∥ b)", "relative_intensity": 0, "raman_active": true, "kinetic_energy": "P 38%, Si 37%, Mg 25%"}, {"frequency_cm-1": 242, "symmetry": "B1 (∥ a)", "relative_intensity": 2, "raman_active": true, "kinetic_energy": "P 59%, Mg 24%, Si 17%"}, {"frequency_cm-1": 248, "symmetry": "A2", "relative_intensity": null, "raman_active": true, "kinetic_energy": "P 53%, Mg 31%, Si 17%"}, {"frequency_cm-1": 261, "symmetry": "B2 (∥ b)", "relative_intensity": 0, "raman_active": true, "kinetic_energy": "P 92%"}, {"frequency_cm-1": 282, "symmetry": "A2", "relative_intensity": null, "raman_active": true, "kinetic_energy": "P 53%, Si 24%, Mg 23%"}, {"frequency_cm-1": 309, "symmetry": "B1 (∥ a)", "relative_intensity": 4, "raman_active": true, "kinetic_energy": "P 54%, Mg 37%"}, {"frequency_cm-1": 311, "symmetry": "A1 (∥ c)", "relative_intensity": 7, "raman_active": true, "kinetic_energy": "P 56%, Mg 30%"}, {"frequency_cm-1": 311, "symmetry": "B2 (∥ b)", "relative_intensity": 25, "raman_active": true, "kinetic_energy": "Mg 55%, Si 26%, P 20%"}, {"frequency_cm-1": 318, "symmetry": "A1 (∥ c)", "relative_intensity": 5, "raman_active": true, "kinetic_energy": "P 52%, Mg 41%"}, {"frequency_cm-1": 331, "symmetry": "B1 (∥ a)", "relative_intensity": 3, "raman_active": true, "kinetic_energy": "Mg 58%, P 28%"}, {"frequency_cm-1": 331, "symmetry": "A2", "relative_intensity": null, "raman_active": true, "kinetic_energy": "P 54%, Mg 45%"}, {"frequency_cm-1": 333, "symmetry": "A1 (∥ c)", "relative_intensity": 39, "raman_active": true, "kinetic_energy": "P 53%, Mg 45%"}, {"frequency_cm-1": 336, "symmetry": "B1 (∥ a)", "relative_intensity": 36, "raman_active": true, "kinetic_energy": "P 50%, Mg 48%"}, {"frequency_cm-1": 338, "symmetry": "B2 (∥ b)", "relative_intensity": 0, "raman_active": true, "kinetic_energy": "Mg 41%, Si 31%, P 28%"}, {"frequency_cm-1": 342, "symmetry": "A1 (∥ c)", "relative_intensity": 0, "raman_active": true, "kinetic_energy": "P 59%, Mg 40%"}, {"frequency_cm-1": 343, "symmetry": "B2 (∥ b)", "relative_intensity": 14, "raman_active": true, "kinetic_energy": "Mg 51%, P 49%"}, {"frequency_cm-1": 346, "symmetry": "A2", "relative_intensity": null, "raman_active": true, "kinetic_energy": "P 47%, Mg 44%"}, {"frequency_cm-1": 371, "symmetry": "A2", "relative_intensity": null, "raman_active": true, "kinetic_energy": "P 66%, Mg 30%"}, {"frequency_cm-1": 375, "symmetry": "B1 (∥ a)", "relative_intensity": 10, "raman_active": true, "kinetic_energy": "P 83%"}, {"frequency_cm-1": 382, "symmetry": "B2 (∥ b)", "relative_intensity": 0, "raman_active": true, "kinetic_energy": "P 98%", "motion": "stretches Si–P"}, {"frequency_cm-1": 439, "symmetry": "B2 (∥ b)", "relative_intensity": 4, "raman_active": true, "kinetic_energy": "Si 53%, P 45%", "motion": "stretches Si–P"}, {"frequency_cm-1": 449, "symmetry": "B2 (∥ b)", "relative_intensity": 1, "raman_active": true, "kinetic_energy": "Si 51%, P 48%", "motion": "stretches Si–P"}, {"frequency_cm-1": 451, "symmetry": "A1 (∥ c)", "relative_intensity": 42, "raman_active": true, "kinetic_energy": "Si 62%, P 37%", "motion": "stretches Si–P"}, {"frequency_cm-1": 453, "symmetry": "B1 (∥ a)", "relative_intensity": 4, "raman_active": true, "kinetic_energy": "Si 61%, P 39%", "motion": "stretches Si–P"}, {"frequency_cm-1": 454, "symmetry": "A2", "relative_intensity": null, "raman_active": true, "kinetic_energy": "Si 63%, P 37%", "motion": "stretches Si–P"}, {"frequency_cm-1": 472, "symmetry": "A1 (∥ c)", "relative_intensity": 0, "raman_active": true, "kinetic_energy": "Si 50%, P 49%", "motion": "stretches Si–P"}, {"frequency_cm-1": 473, "symmetry": "B1 (∥ a)", "relative_intensity": 67, "raman_active": true, "kinetic_energy": "Si 51%, P 49%", "motion": "stretches Si–P"}, {"frequency_cm-1": 478, "symmetry": "A2", "relative_intensity": null, "raman_active": true, "kinetic_energy": "Si 58%, P 42%", "motion": "stretches Si–P"}, {"frequency_cm-1": 486, "symmetry": "A2", "relative_intensity": null, "raman_active": true, "kinetic_energy": "P 50%, Si 49%", "motion": "stretches Si–P"}, {"frequency_cm-1": 486, "symmetry": "A1 (∥ c)", "relative_intensity": 54, "raman_active": true, "kinetic_energy": "P 52%, Si 48%", "motion": "stretches Si–P"}, {"frequency_cm-1": 493, "symmetry": "B2 (∥ b)", "relative_intensity": 100, "raman_active": true, "kinetic_energy": "Si 57%, P 43%", "motion": "stretches Si–P"}, {"frequency_cm-1": 499, "symmetry": "B1 (∥ a)", "relative_intensity": 4, "raman_active": true, "kinetic_energy": "Si 56%, P 44%", "motion": "stretches Si–P"}]}, "structure": {"cell": {"a": 6.574, "b": 8.04, "c": 6.349}, "sites": [["Mg", "4a", 0.0881, 0.1205, 0], ["Si", "4a", 0.0694, 0.626, 0.0038], ["P", "4a", 0.0524, 0.6072, 0.3593], ["P", "4a", 0.1029, 0.1458, 0.3997]], "relaxed_in": "r²SCAN", "starting_structure": "a calculated one from the Alexandria database"}, "ground_state": {"method": "r²SCAN", "program": "dft", "energy_above_hull_meV_per_atom": 0, "magnetic_order": "none"}, "notes_on_the_results": {"notes": ["The Born charges, as means over directions and each element's atoms, are 1.93 for Mg, 2.33 for Si and −2.13 for P."]}, "run_times": {"this_property": ["r²SCAN DFPT Γ-point phonons, permittivity and Born charges with their ground state (16 atoms, 48 k-points, 180-point k-mesh for the density and further k-points of its own for the field's response): 90 s on 16 vCPUs (AMD EPYC)."]}}